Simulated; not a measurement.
{"formula": "SrCo2O4", "space_group": "P2_1/m", "property": "band gap", "method": {"name": "HSE06, without phonons or spin–orbit coupling, but for the values that name the coupling", "program": "dft", "known_error": "In our tests on eight compounds of Cr, Fe, Co or Ni without moments, HSE06's gap was always wider than the measured one, by 0.5 to 2.3 eV, about as much as it lay above plain r²SCAN's."}, "notes": ["If this gap lies between the filled and the empty d levels of Co, HSE06 may overstate it, since in pyrite it sets such levels over 1 eV farther apart than GW does (Zhang and Jiang, 2021, Front. Chem. 9, 747972)."], "caution": "The crystal's structure or ground state is in some doubt; see the notes after the results.", "structure": {"cell": {"a": 5.664, "b": 3.842, "c": 7.246, "beta": 101.3}, "sites": [["Sr", "2e", 0.2308, 0.25, 0.4257], ["Co", "2e", 0.3475, 0.25, 0.8832], ["Co", "2e", 0.8459, 0.25, 0.8917], ["O", "2e", 0.0442, 0.25, 0.7054], ["O", "2e", 0.1443, 0.25, 0.0677], ["O", "2e", 0.5578, 0.25, 0.7057], ["O", "2e", 0.64, 0.25, 0.0697]], "relaxed_in": "r²SCAN+U (U = 2.3 eV on Co)", "starting_structure": "a calculated one, made by putting other elements into a structure from the Materials Project or the Crystallography Open Database and relaxing it with the learned potential PET-OMat"}, "values": {"band_gap_eV": 2.71, "gap_type": "direct", "valence_top_at": "Γ", "conduction_bottom_at": "Γ", "least_direct_gap_eV": 2.71, "band_gap_with_spin_orbit_eV": 2.71}, "ground_state": {"method": "r²SCAN+U", "program": "dft", "energy_above_hull_meV_per_atom": 53, "band_gap_eV": 1.45, "magnetic_order": "none"}, "notes_on_the_results": {"notes": ["Spin–orbit coupling doesn't change the gap in r²SCAN on this structure, and so is taken not to change HSE06's.", "The remaining notes are on the crystal's structure and ground state.", "The crystal lies 53 meV per atom above another structure of this formula, one built by analogy with a form of CaCo₂O₄, in space group Pmmn."]}, "run_times": {"this_property": ["HSE06 single point with band energies (14 atoms, 96 k-points, bands at 2 k-points): 28 s on 16 vCPUs (AMD EPYC).", "r²SCAN single point, 2 runs (14 atoms): 8 s (60 k-points) and 17 s (240 k-points) on 4 vCPUs (AMD EPYC).", "r²SCAN single point with band energies (14 atoms, 144 k-points, bands at 235 k-points): 12 s on 16 vCPUs (AMD EPYC).", "r²SCAN single point with band energies (14 atoms, 144 k-points, bands at 21 k-points): 16 s on 4 vCPUs (AMD EPYC).", "r²SCAN+SOC single point with band energies (14 atoms, 96 k-points, with a search for the band edges over many further k-points): 16 s on 16 vCPUs (AMD EPYC).", "Together these used 18 vCPU-minutes.", "Of these, the runs added for a hybrid functional (methods run: HSE06) used 7.5 vCPU-minutes.", "Of these, the runs added for a study of the band edges with spin–orbit coupling (methods run: r²SCAN, r²SCAN+SOC) used 10 vCPU-minutes.", "A calculation may also rest on runs that weren't added for it."]}}